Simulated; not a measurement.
{"formula": "Li2O2", "space_group": "P-6m2", "property": "lattice thermal conductivity", "of": {"temperature_K": 600}, "method": {"name": "the phonons' Boltzmann equation with three-phonon, four-phonon and isotope scattering, and wave-like tunnelling between branches, on forces from r²SCAN", "program": "The DFT code, phono3py 4.13 and FourPhonon 1.3, with our own scripts for the force constants", "known_error": "In our tests near 300 K, some in PBEsol, crystals that were too anharmonic for this method or had imaginary modes came out at 0.3 to 4 times the measured value."}, "notes": ["An element's sites are numbered in the order in which the structure lists them.", "Wavevectors q are in the reciprocal axes of the conventional cell.", "The remaining notes are on the crystal's structure and ground state.", "The gap in r²SCAN is typically 20 to 30% too narrow, by our tests."], "caution": "Some of these results are doubtful; see the notes after them.", "structure": {"cell": {"a": 3.096, "c": 3.94}, "sites": [["Li", "1a", 0, 0, 0], ["Li", "1d", "1/3", "2/3", 0.5], ["O", "2i", "2/3", "1/3", 0.1934]], "relaxed_in": "r²SCAN", "starting_structure": "a calculated one from the Alexandria database"}, "values": {"conductivity_W_per_m_K": null}, "ground_state": {"method": "r²SCAN", "program": "dft", "energy_above_hull_meV_per_atom": 31, "magnetic_order": "none"}, "notes_on_the_results": {"notes": ["The conductivity isn't settled, since in displacements as large as thermal motion's at 600 K the cubic forces are 39.6% of the harmonic ones, and we trust force constants of the lattice at rest only up to 30%. The fitted force constants give no imaginary phonon.", "Its phonons' widths are on average 16.7% of their frequencies, counting none as over 100%, where we trust this perturbation theory only up to 8%. Without four-phonon scattering, whose calculated rates are unsure once they are so high, the mean width would be 10.2%. The solution itself came to 3.24 W/(m K), as a mean over directions. That and the figures below may be far off, and count as no values. In our tests, crystals that were too anharmonic mostly came out at 0.4 to 0.9 times their measured conductivities, but CuI at 4 times. The force constants were fitted to the forces in 108 randomly displaced supercells, with Born charges found by perturbation theory with r²SCAN.", "By direction, the solution came to 2.68 W/(m K) in the plane of a and b, and 4.36 along c.", "The heat capacity is 4.64 MJ/(m³ K). In displacements as large as classical thermal motion's, the cubic forces are 40% of the harmonic ones. The strongest bonds set that figure, which says little of a loosely held atom. Over all the modes, most of which carry little heat, the phonons' widths are on average 16.7% of their frequencies, and would be 10.2% without four-phonon scattering. Four-phonon collisions make 31% of the scattering of those that carry the heat.", "Half of the heat is carried by phonons below 156 cm⁻¹, and nine tenths below 353, in a spectrum that reaches 841 and whose widest gap runs from 713 to 830. Half is carried by free paths of over 1.5 nm, in modes that hold 2.6% of the heat capacity. Half is carried by phonons that are faster than 6.6 km/s, and half by those that live longer than 0.26 ps. These medians follow whichever modes still carry the heat, so more scattering can raise them.", "By frequency, in steps of 50 cm⁻¹ from zero, the shares of the heat are 3, 23, 22, 19, 11, 7, 5, 5 and 2%, with 4% above 450. By branch, counted from the lowest at each wavevector, the first 6 carry 22, 32, 27, 3, 4 and 2%, and the other 6 together 10%.", "These are the 8 modes with the largest shares of the heat on this mesh of 3,757 wavevectors, each with its number of equivalent wavevectors, its frequency, speed and lifetime, and their joint share: branch 3 at q = (1/17, 0, 1/13), ×12, 71 cm⁻¹, 10.0 km/s, 1.5 ps, 4.0%; branch 3 at q = (1/17, 0, 0), ×6, 66 cm⁻¹, 8.9 km/s, 3.0 ps, 3.7%; branch 2 at q = (1/17, 0, 1/13), ×12, 65 cm⁻¹, 8.4 km/s, 1.4 ps, 2.6%; branch 3 at q = (0, 0, 1/13), ×2, 69 cm⁻¹, 10 km/s, 3.1 ps, 1.7%; branch 2 at q = (1/17, 1/17, 1/13), ×12, 75 cm⁻¹, 9.4 km/s, 0.87 ps, 1.6%; branch 3 at q = (1/17, 0, 2/13), ×12, 136 cm⁻¹, 9.7 km/s, 0.85 ps, 1.6%; branch 2 at q = (1/17, 0, 0), ×6, 35 cm⁻¹, 4.7 km/s, 3.7 ps, 1.3%; branch 2 at q = (2/17, 1/17, 2/13), ×24, 140 cm⁻¹, 8.6 km/s, 0.48 ps, 1.3%. The modes nearest Γ also stand for the longer waves that the mesh misses, so their shares, and those of the lowest frequencies, depend on the mesh. The four-phonon rates are sampled at random, so the lifetime and share of a mode that is scattered mostly that way can be far off.", "It would be 40% higher without four-phonon scattering, the same with one isotope of each element, and the same by relaxation times, which treat every collision as resisting the flow. Tunnelling between modes gives 27% of it, or 0.87 W/(m K), which is left out of the shares of the heat above. Our own correction for the longest sound waves, which phono3py's mesh samples poorly, gives 5% of the conductivity. In grains of 100 nm, whose walls scatter every phonon, it is 3.13 W/(m K), or 97% as much. That includes 0.87 W/(m K) of tunnelling, which was calculated again with the walls' scattering added to the modes' widths. Of the heat in those grains, tunnelling aside, half is carried below 163 cm⁻¹ and nine tenths below 358, and the lowest three branches carry 79%. With tunnelling, the conductivity within such a grain is 2.59 W/(m K) along a, 2.59 along b and 4.20 along c. Tunnelling isn't calculated again for the mean values without four-phonon scattering and with one isotope of each element, but is held at 0.87 W/(m K).", "By the fitted force constants, the lowest optical mode at Γ is 250 cm⁻¹, moving the atoms mostly perpendicular to c, with 100% of its kinetic energy on O; and the lowest mode of the waves that double the cell, at A, is 70 cm⁻¹, moving the atoms mostly perpendicular to c, with 84% of its kinetic energy on O and 16% on Li (16% on Li1). A mode can be low because its atoms are heavy, so these shares needn't show which atom is held most loosely.", "At 600 K its phonons are strongly damped. Heat then also shifts their frequencies, which is left out, and can change the value by a third or more.", "A separate calculation of its harmonic spectrum, by frozen waves, found no imaginary mode at its own wavevectors.", "The remaining notes are on the crystal's structure and ground state.", "The crystal lies 31 meV per atom above another structure of this formula, one from the Materials Project in space group P6_3/mmc."]}, "run_times": {"this_property": ["Drawing of randomly displaced supercells: 1 s on 4 vCPUs (AMD EPYC).", "r²SCAN single point, 112 runs: from 4 s (16 atoms, 24 k-points) to 11 s (32 atoms, 24 k-points) on 4 vCPUs (AMD EPYC), summing to 13 min.", "r²SCAN DFPT permittivity and Born charges with their ground state (4 atoms, 567 k-points, further k-points of its own for the field's response): 11 s on 4 vCPUs (AMD EPYC).", "phono3py and FourPhonon, phonon Boltzmann transport with three-phonon scattering and randomly sampled four-phonon processes, after a fit of force constants to given forces (4 atoms, 3,757 three-phonon q-points): 4.0 min on 16 vCPUs (AMD EPYC).", "Together these used 1.9 vCPU-hours."]}}